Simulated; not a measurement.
{"series": "HI* → H* + I* on PtSi(011)", "what_changes": "the layer that covers the face", "about": "These values are gathered from the members' own records, and the series may have further members that aren't given here. A pair of members is compared in the methods that have both. The methods disagree on it if two put it in opposite orders, each by more than any stated margin, and it's otherwise too close to tell if one is within that margin. Signs are counted likewise. A percentage is null where the mean size is within the margin. Agreement between methods doesn't show that they're right.", "quantities": [{"quantity": "the top above the free molecule, in eV", "methods_and_checks": ["Plane-wave PAW DFT. rev-vdW-DF2 made the structures and vibrations, from starts that learned potentials proposed, and r²SCAN+rVV10, optB88-vdW and RPBE are single points on those structures. optB88-vdW is close kin to rev-vdW-DF2, so their agreement shows little. RPBE has no dispersion, so it binds large fragments too weakly, to the slab and to each other. A star marks what is adsorbed. Energies are electronic, with no zero-point energy unless they say so. PET-MAD ran with D3 dispersion. A covered cell keeps its whole layer, and no barrier to getting through that is counted. Against 15 barriers of small molecules on Ru, Rh, Ir and NiAl, derived from measurements (three are those of functionals that match molecular beams, one of them RPBE), the mean absolute error was 0.41 eV (46% of the mean size) in rev-vdW-DF2, 0.50 (55%) in r²SCAN+rVV10, 0.35 (39%) in optB88-vdW and 0.16 (18%) in RPBE. On average rev-vdW-DF2 put the 7 from the gas 0.56 eV (77%) too low, the 5 splittings on the surface 0.29 eV (31%) too low and the 3 recombinations 0.28 eV (22%) too high. In rev-vdW-DF2, 29 differences between them of over 0.2 eV (0.87 on average) were 58% off, and 86% had the right sign. So rev-vdW-DF2 missed our pass mark (0.2 eV and 25%, with differences under 50% off and 85% right in sign). RPBE met it. Trends between faces are barely tested. No measured case had a halogen, a precursor or a large ligand, or was on Mo or a silicide. That check is of clean faces. Among spectators only two values were checked, water's binding among O on Ru and CO's barrier to burning among O on Rh (with 0.44 of a layer, against the measured 0.5), and the mean absolute error was 0.18 eV (20% of the mean size) in rev-vdW-DF2, 0.33 (37%) in r²SCAN+rVV10, 0.18 (21%) in optB88-vdW and 0.27 (30%) in RPBE. These are too few for a pass."], "members": [{"member": "none", "note": "The saddle's mode hardly changes the reacting I–H distance, so it's mainly another motion, such as a turn, a slide or an approach to the slab.", "rev-vdW-DF2": -0.29, "r²SCAN+rVV10": -0.31, "optB88-vdW": -0.33, "RPBE": 0.19}, {"member": "I*, 10 in the cell, or 6.3 a nm²", "note": "Its own record lists doubts.", "rev-vdW-DF2": 0.55, "r²SCAN+rVV10": 0.57, "optB88-vdW": 0.63, "RPBE": 1.74}], "agreement": {"margin": 0.05, "all methods but RPBE": {"on_each_member's_sign": {"agree": 2, "disagree": 0}, "on_each_pair's_order": {"agree": 1, "disagree": 0}}, "all methods": {"on_each_member's_sign": {"agree": 1, "disagree": 1}, "on_each_pair's_order": {"agree": 1, "disagree": 0}}, "r²SCAN+rVV10 against rev-vdW-DF2": {"on_each_member's_sign": {"agree": 2, "disagree": 0}, "on_each_pair's_order": {"agree": 1, "disagree": 0}, "mean_difference": 0.0, "mean_absolute_difference_as_percent_of_the_mean_size": 4.8, "mean_absolute_difference_in_changes_between_members_as_percent_of_their_mean_size": 4.8}, "optB88-vdW against rev-vdW-DF2": {"on_each_member's_sign": {"agree": 2, "disagree": 0}, "on_each_pair's_order": {"agree": 1, "disagree": 0}, "mean_difference": 0.02, "mean_absolute_difference_as_percent_of_the_mean_size": 14.3, "mean_absolute_difference_in_changes_between_members_as_percent_of_their_mean_size": 14.3}, "RPBE against rev-vdW-DF2": {"on_each_member's_sign": {"agree": 1, "disagree": 1}, "on_each_pair's_order": {"agree": 1, "disagree": 0}, "mean_difference": 0.835, "mean_absolute_difference_as_percent_of_the_mean_size": 198.8, "mean_absolute_difference_in_changes_between_members_as_percent_of_their_mean_size": 84.5}}}]}